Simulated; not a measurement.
{"formula": "Ba2LaGeS5", "space_group": "Cmc2_1", "property": "relaxed structure and formation energy", "method": {"name": "r²SCAN+rVV10", "program": "dft", "known_error": "On compounds with a large volume per atom in our tests, it missed measured formation enthalpies by 0.06 eV per atom and volumes by 1.7% on average. Its competing phases and elements may have used any of our builds. Put on one zero, their energies agreed within 0.13 meV per atom in nine of ten, but about one magnetic run in fifty ended in another state."}, "notes": ["A learned potential took the relaxation's first steps, and DFT finished it. No distortion of lower symmetry was looked for, except any that an order of spins or orbitals brings, so the crystal may be unstable against one.", "The hull is built from a list of measured and predicted phases of these elements, in the same method. Most of those were relaxed by a learned potential and then loosely by DFT, which in a few left the potential's cell as it was.", "The states at the Fermi level are averaged over about 0.1 eV.", "A label such as Ba1 counts that element's sites, in the structure's order.", "The formation energy is relative to bcc Ba, double hcp La, diamond Ge and orthorhombic S₈.", "Our list of phases has no other structure of this formula, so none was compared."], "structure": {"cell": {"a": 4.377, "b": 17.887, "c": 12.665}, "sites": [["Ba", "4a", 0, 0.1155, 0], ["Ba", "4a", 0, 0.1262, 0.3505], ["La", "4a", 0, 0.1989, 0.656], ["Ge", "4a", 0, 0.4517, 0.2573], ["S", "4a", 0, 0.0319, 0.6864], ["S", "4a", 0, 0.2981, 0.0114], ["S", "4a", 0, 0.3249, 0.3133], ["S", "4a", 0, 0.3517, 0.6746], ["S", "4a", 0, 0.4954, 0.9177]], "relaxed_in": "r²SCAN+rVV10", "before_relaxation": {"source": "a calculated one from the Alexandria database", "space_group": "Cmc2_1", "cell": {"a": 4.396, "b": 18.185, "c": 12.902}, "sites": [["Ba", "4a", 0, 0.1172, 0], ["Ba", "4a", 0, 0.1251, 0.3498], ["La", "4a", 0, 0.1992, 0.6552], ["Ge", "4a", 0, 0.4503, 0.256], ["S", "4a", 0, 0.0335, 0.6833], ["S", "4a", 0, 0.2989, 0.0129], ["S", "4a", 0, 0.3244, 0.3101], ["S", "4a", 0, 0.35, 0.6742], ["S", "4a", 0, 0.4971, 0.9153]]}}, "values": {"formation_energy_eV_per_atom": -1.928, "energy_above_hull_meV_per_atom": 69, "cohesive_energy_eV_per_atom": 5.05, "band_gap_eV": 0.0, "states_at_fermi_level_per_eV_per_atom": 0.04, "unenhanced_sommerfeld_coefficient_mJ_per_K2_per_mol_of_atoms": 0.09, "density_g_per_cm3": 4.33, "volume_Å3_per_atom": 27.54, "magnetic_order": "none", "dimensions_of_bonding": 3, "is_polar": true, "nearest_neighbours_Å": {"Ge–S": 2.24, "La–S": 2.74, "Ba–S": 3.15}, "neighbours": {"Ba1 and Ba2": "8 S at 3.15 to 3.59 Å [more S from 4.24 Å]", "La": "6 S at 2.74 to 3.01 Å [LaS₆ octahedron, angles 77 to 100°]", "Ge": "4 S (1 at 2.24 and 3 at 2.38 Å) [GeS₄, with angles of 98, 103, 107 and 133°]", "S1": "2 Ge at 2.38 Å (133° apart), 1 La at 3.01 Å and 2 Ba at 3.51 and 3.54 Å", "S2": "2 La at 2.85 Å (100° apart) and 3 Ba (1 at 3.27 and 2 at 3.28 Å)", "S3": "1 Ge at 2.38 Å, 2 La at 2.99 Å and 3 Ba (2 at 3.39 and 1 at 3.59 Å)", "S4": "1 La at 2.74 Å and 4 Ba (2 at 3.15 and 2 at 3.17 Å)", "S5": "1 Ge at 2.24 Å and 4 Ba (2 at 3.20 and 2 at 3.24 Å)"}, "shortest_distances_of_other_pairs_Å": {"La–Ge": 3.7, "Ba–Ge": 3.96}, "lowest_mixture_of_other_formulas": [{"formula": "Ba2GeS4", "space_group": "P2_1/m", "share_of_atoms": 0.583, "formation_energy_eV_per_atom": -1.738, "structure_is_by_analogy": true}, {"formula": "BaLa2S4", "space_group": "Pnma", "share_of_atoms": 0.389, "formation_energy_eV_per_atom": -2.527, "structure_is_by_analogy": true}, {"formula": "Ge", "share_of_atoms": 0.028}], "energy_above_that_mixture_meV_per_atom": 69}, "notes_on_the_results": {"notes": ["Through its 8 S, Ba1 shares faces with 3 Ba, edges with 3 Ba, 3 La and 2 Ge, and corners with 4 Ba, 3 La and 2 Ge. Through its 8 S, Ba2 shares faces with 3 Ba, edges with 3 Ba, 3 La and 2 Ge, and corners with 4 Ba, 3 La and 1 Ge. Through its 6 S, La shares edges with 6 Ba, 2 La and 2 Ge, and corners with 6 Ba. Through its 4 S, Ge shares edges with 4 Ba and 2 La, and corners with 3 Ba and 2 Ge (Ge–S–Ge 133°).", "The Ba₂GeS₄ in the mixture lies 16 meV per atom below a measured form, which is in space group Pnma (COD 1538526).", "No lower state came from starting with parallel spins."]}, "run_times": {"relaxation_and_ground_state": ["The learned potential PET-MAD, first guess at the structure, which DFT may not use (18 atoms): 11 s on 4 vCPUs (AMD EPYC).", "r²SCAN+rVV10 single point (18 atoms, 20 k-points, spin-polarised): 43 s on 4 vCPUs (AMD EPYC).", "r²SCAN+rVV10 single point, 4 runs (18 atoms): from 13 s (80 k-points, light settings) to 28 s (180 k-points) on 16 vCPUs (AMD EPYC), summing to 87 s.", "r²SCAN+rVV10 relaxation (18 atoms, 80 k-points, 7 steps): 60 s on 16 vCPUs (AMD EPYC).", "r²SCAN+rVV10 single point with band energies (18 atoms, 120 k-points, bands at 99 k-points): 37 s on 16 vCPUs (AMD EPYC).", "Together these used 53 vCPU-minutes."]}}